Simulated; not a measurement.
{"formula": "Hf3Ge2", "space_group": "P4/mbm", "property": "relaxed structure and ground state", "method": {"name": "r²SCAN+D4", "program": "dft", "in_general": "The crystal is relaxed with density functional theory in a plane-wave PAW code, using r²SCAN+D4, with spin. That is r²SCAN, a meta-GGA functional, with the D4 correction for dispersion forces. DFT starts from a learned potential's guess (PET-MAD or PET-OMat) where that lies near the starting structure, and from the starting structure too where the guess goes far. A few collinear magnetic orders are tried wherever a moment survives, and the relaxation keeps the starting symmetry unless such an order lowers it. All this is at 0 K, for perfectly ordered crystals, without zero-point energy, spin–orbit coupling or a Hubbard U. D4 adds an attraction between pairs of atoms, whose strength goes by their elements, their numbers of neighbours and their estimated charges, and a term for triples. For many elements the pairs' strength can change abruptly with the number of neighbours, which put steps of up to 40 meV per atom in the energies of their measured crystals as we scaled the cells. Such steps turned up with Be, Na, Mg, K, Ca, Cr, Mn, Fe, Co, Ni, Rb, Sr, Tc, Ru, Pd, In, Sn, Cs, Ba, Eu, Re, Os, Tl and Pb, though seldom with some of them. Smaller ones, of up to about 7 meV per atom, also turned up with some of the other elements, most often Mo and W."}, "values": {"volume_Å3_per_atom": 18.65, "density_g_per_cm3": 12.12, "formation_energy_eV_per_atom": -0.768, "band_gap_eV": 0.0, "magnetic_order": "none"}, "structure": {"cell": {"a": 7.105, "c": 3.696}, "sites": [["Hf", "2a", 0, 0, 0], ["Hf", "4h", 0.1699, 0.6699, 0.5], ["Ge", "4g", 0.3693, 0.8693, 0]], "relaxed_in": "r²SCAN+D4", "starting_structure": "a calculated one from the Materials Project", "before_relaxation": {"space_group": "P4/mbm", "cell": {"a": 7.1, "c": 3.701}, "sites": [["Hf", "2a", 0, 0, 0], ["Hf", "4h", 0.17, 0.67, 0.5], ["Ge", "4g", 0.3695, 0.8695, 0]]}}, "notes_on_the_results": {"notes": ["Relaxed Hf₃Ge₂: space group P4/mbm, 10 atoms in the primitive cell, 18.65 Å³ per atom, 12.12 g/cm³", "Neighbours: Hf1 has 4 Ge at 2.78 Å and 10 Hf (8 at 3.22 and 2 at 3.70 Å). Hf2 has 6 Ge (2 at 2.73 and 4 at 2.84 Å) and 5 Hf (4 at 3.22 and 1 at 3.41 Å). Ge has 1 Ge at 2.63 Å and 8 Hf (2 at 2.73, 2 at 2.78 and 4 at 2.84 Å).", "Formation energy: −0.768 eV per atom, from hcp Hf (space group P6_3/mmc) and Ge (space group Fd-3m).", "Magnetism: no moments. No lower state came from starting with parallel or opposed spins. The first, coarse run had moments, which died in the relaxation.", "Band gap (r²SCAN+D4): none, so it is a metal. The density of states at the Fermi level, averaged over about 0.1 eV, is 0.61 per eV per atom."]}, "run_times": {"this_calculation": ["r²SCAN+D4 single point, 8 runs (10 atoms): from 8 s (180 k-points, light settings) to 16 s (450 k-points) on 4 vCPUs (AMD EPYC), summing to 93 s.", "r²SCAN+D4 single point, 4 runs (spin-polarised, light settings): from 20 s (20 atoms, 96 k-points) to 27 s (10 atoms, 180 k-points) on 16 vCPUs, summing to 91 s.", "r²SCAN+D4 relaxation, 2 runs (10 atoms, 192 k-points, spin-polarised, 4 steps): 11 to 17 s each on 16 vCPUs.", "r²SCAN+D4 single point with band energies (10 atoms, 224 k-points, bands at 138 k-points): 14 s on 16 vCPUs (AMD EPYC).", "Together these used 42 vCPU-minutes."]}}